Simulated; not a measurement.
{"material": "CaCu2Si2", "structure_type": "space group I4/mmm", "space_group": "I4/mmm (139)", "method": "Plane-wave PAW DFT, on a perfect, fully ordered crystal. r²SCAN, PBEsol and RPBE each relaxed it at 0 K within its space group, and searched its primitive cell for a lower electronic or magnetic state. Each keeps its own lattice. The main method is r²SCAN, whose lattice and moments any further method takes, with no such search. Spin–orbit coupling is left out unless it's named. Each film or square line is a flawless single crystal at 295 K, with the bulk's bands, and with walls that are assumed to scatter every electron diffusely. Grain boundaries, liners, surface states and confinement are left out, so the narrowest widths only show that model's limit. It's solved in the relaxation-time approximation, in which each state takes the transport time of the nearest patch of the Fermi surface in the bulk's full Boltzmann solution for scattering by phonons. A mean is over 192 evenly spread orientations, as for long grains in series.", "lab_check": "This model passed its lab check on elemental metals' films. With diffuse faces the main method differed from 16 measured rises in resistivity of thin single-crystal films, of 6 elemental metals and nearly all from one laboratory, by 39% on average (12 too low), where our limit for passing is 50%, and gave about half of the one magnet's. It differed from 12 less certain values by a factor of 1.5 on average. An earlier study of this model missed a stricter limit on more films. Lines are unchecked. No compound has a firm check.", "conventional_cell_by_method": {"r²SCAN": {"a_A": 4.0353, "c_A": 9.8507}, "PBEsol": {"a_A": 4.0058, "c_A": 9.8046}, "RPBE": {"a_A": 4.1095, "c_A": 9.9974}}, "primitive_cell_in_r²SCAN": {"vectors_A": [[-2.0176, 2.0176, 4.9253], [2.0176, -2.0176, 4.9253], [2.0176, 2.0176, -4.9253]], "fractional_sites": [["Ca", 0.0, 0.0, 0.0], ["Cu", 0.75, 0.25, 0.5], ["Cu", 0.25, 0.75, 0.5], ["Si", 0.3797, 0.3797, 0.0], ["Si", 0.6203, 0.6203, 0.0]]}, "largest_difference_from_a_fuller_solution_on_the_Cartesian_axes_at_5_to_20_nm_percent": {"r²SCAN": 0.9, "PBEsol": 1.0, "RPBE": 1.1}, "widths_nm": [2, 3, 4, 5, 7, 10, 15, 20, 30, 50], "mean_resistivity_uohm_cm": {"r²SCAN": {"bulk": 8.59, "film": [34.1, 26.6, 22.6, 20.0, 17.0, 14.6, 12.6, 11.6, 10.5, 9.69], "line": [68.7, 49.0, 39.1, 33.0, 26.0, 20.8, 16.6, 14.5, 12.4, 10.8]}, "PBEsol": {"bulk": 8.44, "film": [33.5, 26.1, 22.2, 19.7, 16.7, 14.3, 12.4, 11.3, 10.3, 9.51], "line": [67.6, 48.2, 38.4, 32.5, 25.6, 20.4, 16.3, 14.2, 12.2, 10.6]}, "RPBE": {"bulk": 9.34, "film": [36.0, 28.1, 23.9, 21.3, 18.1, 15.5, 13.5, 12.4, 11.3, 10.5], "line": [71.9, 51.4, 41.0, 34.7, 27.5, 21.9, 17.6, 15.4, 13.3, 11.6]}}, "least_and_most_of_the_orientations_tried_in_r²SCAN_uohm_cm": {"film": {"5 nm": [14.3, 24.5], "10 nm": [10.9, 17.0], "20 nm": [8.93, 13.1]}, "line": {"5 nm": [23.2, 40.3], "10 nm": [15.3, 24.6], "20 nm": [11.0, 16.7]}}, "by_top_face_in_r²SCAN_uohm_cm": {"(001), with the current along [100]": {"film": {"5 nm": 19.4, "10 nm": 15.1, "20 nm": 12.4}, "line": {"5 nm": 39.9, "10 nm": 24.3, "20 nm": 16.5}}, "(001), with the current at right angles to [100]": {"film": {"5 nm": 19.4, "10 nm": 15.1, "20 nm": 12.4}, "line": {"5 nm": 39.9, "10 nm": 24.3, "20 nm": 16.5}}, "(100), with the current along [010]": {"film": {"5 nm": 22.9, "10 nm": 16.5, "20 nm": 12.9}, "line": {"5 nm": 39.8, "10 nm": 24.3, "20 nm": 16.5}}, "(100), with the current at right angles to [010]": {"film": {"5 nm": 14.3, "10 nm": 10.9, "20 nm": 8.93}, "line": {"5 nm": 23.2, "10 nm": 15.3, "20 nm": 11.0}}, "(110), with the current along [1-11]": {"film": {"5 nm": 16.8, "10 nm": 12.4, "20 nm": 9.92}, "line": {"5 nm": 27.2, "10 nm": 17.4, "20 nm": 12.3}}, "(110), with the current at right angles to [1-11]": {"film": {"5 nm": 19.9, "10 nm": 14.5, "20 nm": 11.6}, "line": {"5 nm": 36.0, "10 nm": 22.2, "20 nm": 15.2}}, "(101), with the current along [010]": {"film": {"5 nm": 24.2, "10 nm": 17.0, "20 nm": 13.1}, "line": {"5 nm": 40.3, "10 nm": 24.6, "20 nm": 16.7}}, "(101), with the current at right angles to [010]": {"film": {"5 nm": 16.2, "10 nm": 11.9, "20 nm": 9.56}, "line": {"5 nm": 25.4, "10 nm": 16.4, "20 nm": 11.7}}, "(111), with the current along [1-10]": {"film": {"5 nm": 21.6, "10 nm": 15.6, "20 nm": 12.4}, "line": {"5 nm": 33.8, "10 nm": 21.6, "20 nm": 15.4}}, "(111), with the current at right angles to [1-10]": {"film": {"5 nm": 15.6, "10 nm": 11.5, "20 nm": 9.3}, "line": {"5 nm": 25.3, "10 nm": 16.1, "20 nm": 11.5}}}, "mean_resistivity_of_a_10_nm_line": {"range_across_methods_as_percent_of_their_mean": 7.4, "over_copper's_in_the_same_functional": {"r²SCAN": 2.55, "PBEsol": 2.54, "RPBE": 2.53}}, "mean_resistivity_of_a_5_nm_line": {"range_across_methods_as_percent_of_their_mean": 6.8, "over_copper's_in_the_same_functional": {"r²SCAN": 2.28, "PBEsol": 2.26, "RPBE": 2.25}}, "run_times": ["r²SCAN relaxation of the crystal, with a search for lower electronic states, in the DFT code (5 atoms): 598 s on 32 vCPUs (Intel Xeon).", "PBEsol relaxation of the crystal, with a search for lower electronic states, in the DFT code (5 atoms): 253 s on 32 vCPUs (Intel Xeon).", "RPBE relaxation of the crystal, with a search for lower electronic states, in the DFT code (5 atoms): 472 s on 32 vCPUs (Intel Xeon).", "r²SCAN phonons and phonon-limited resistivity, in the DFT code (5 atoms): 2,047 s on 32 vCPUs (Intel Xeon).", "PBEsol phonons and phonon-limited resistivity, in the DFT code (5 atoms): 1,006 s on 32 vCPUs (Intel Xeon).", "RPBE phonons and phonon-limited resistivity, in the DFT code (5 atoms): 1,095 s on 32 vCPUs (AMD EPYC 9755)."]}